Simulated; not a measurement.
{"formula": "LiScHfO4", "space_group": "Imma", "property": "band gap", "method": {"name": "HSE06, without phonons or spin–orbit coupling, but for the values that name the coupling", "program": "dft", "known_error": "In our tests on crystals other than halides to which it gave 4 to 6 eV, HSE06 missed 14 measured band gaps by 0.4 eV on average, nearly always too narrow, and 28 edges of absorption by as much, either way."}, "notes": ["The change that spin–orbit coupling makes to the gap is from HSE06 made self-consistent with it."], "structure": {"cell": {"a": 6.221, "b": 6.31, "c": 8.879}, "sites": [["Li", "4e", 0, 0.25, 0.6313], ["Sc", "4c", 0.25, 0.25, 0.25], ["Hf", "4a", 0, 0, 0], ["O", "8h", 0, 0.0256, 0.2329], ["O", "8i", 0.2225, 0.25, 0.0097]], "relaxed_in": "r²SCAN", "starting_structure": "a calculated one from the Alexandria database"}, "values": {"band_gap_eV": 5.48, "gap_type": "direct", "valence_top_at": "Γ", "conduction_bottom_at": "Γ", "least_direct_gap_eV": 5.48, "band_gap_with_spin_orbit_eV": 5.44, "least_direct_gap_with_spin_orbit_eV": 5.44}, "ground_state": {"method": "r²SCAN", "program": "dft", "energy_above_hull_meV_per_atom": 80, "band_gap_eV": 4.3, "band_gap_with_spin_orbit_eV": 4.26, "magnetic_order": "none"}, "run_times": {"this_property": ["HSE06 single point with band energies (14 atoms, 3×3×3 k-mesh, bands at 5 k-points): 20 s on 16 vCPUs (Intel Xeon).", "HSE06 single point (14 atoms, 3×3×3 k-mesh): 14 s on 16 vCPUs (Intel Xeon).", "HSE06+SOC single point (14 atoms, 3×3×3 k-mesh): 76 s on 16 vCPUs (Intel Xeon).", "Together these used 29 vCPU-minutes."]}}